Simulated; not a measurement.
{"formula": "MnV(PO4)2", "space_group": "P2_1/m", "property": "relaxed structure and formation energy", "method": {"name": "r²SCAN+U (U = 1.7 eV on Mn and 1 eV on V)", "program": "dft", "known_error": "On oxides and halides with a U in our tests, it missed measured formation enthalpies by 0.03 eV per atom and volumes by 1% on average. Its competing phases and elements may have used any of our builds. Put on one zero, their energies agreed within 0.13 meV per atom in nine of ten, but about one magnetic run in fifty ended in another state."}, "notes": ["A learned potential took the relaxation's first steps, and DFT finished it. No distortion of lower symmetry was looked for, except any that an order of spins or orbitals brings, so the crystal may be unstable against one.", "The hull is built from a list of measured and predicted phases of these elements, in the same method. Most of those were relaxed by a learned potential and then loosely by DFT, which in a few left the potential's cell as it was.", "The energies of the metals with a U, and of O₂, F₂ and Cl₂, each have a shift that is fitted to measured formation enthalpies.", "A label such as P1 counts that element's sites, in the structure's order.", "The formation energy is relative to Mn's fitted energy, V's fitted energy, black P (measured enthalpies usually start from red P or else from white P, which lies higher) and O₂'s fitted energy.", "In our tests on oxides, the gap in r²SCAN with a U missed measured ones by 0.5 eV on average, and was about as often too wide as too narrow.", "r²SCAN+U can choose the wrong magnetic order, or give one to a crystal that really has none."], "caution": "Some of these results are doubtful; see the notes after them.", "structure": {"cell": {"a": 4.852, "b": 5.911, "c": 9.903, "beta": 88.96}, "sites": [["Mn", "2e", 0.0503, 0.25, 0.2303], ["V", "2e", 0.4666, 0.25, 0.7228], ["P", "2e", 0.584, 0.25, 0.4103], ["P", "2e", 0.877, 0.25, 0.8982], ["O", "2e", 0.1822, 0.25, 0.8521], ["O", "2e", 0.2775, 0.25, 0.4006], ["O", "2e", 0.6569, 0.25, 0.5655], ["O", "2e", 0.8523, 0.25, 0.0481], ["O", "4f", 0.2821, 0.552, 0.1721], ["O", "4f", 0.2736, 0.5424, 0.6564]], "relaxed_in": "r²SCAN+U (U = 1.7 eV on Mn and 1 eV on V)", "before_relaxation": {"source": "a calculated one from the Materials Project", "space_group": "P2_1/m", "cell": {"a": 4.913, "b": 5.938, "c": 10.114, "beta": 91.64}, "sites": [["Mn", "2e", 0.0396, 0.25, 0.2267], ["V", "2e", 0.4507, 0.25, 0.7158], ["P", "2e", 0.5713, 0.25, 0.4143], ["P", "2e", 0.8869, 0.25, 0.8933], ["O", "2e", 0.1905, 0.25, 0.8563], ["O", "2e", 0.2657, 0.25, 0.4032], ["O", "2e", 0.6778, 0.25, 0.5601], ["O", "2e", 0.8563, 0.25, 0.0406], ["O", "4f", 0.2731, 0.5529, 0.1803], ["O", "4f", 0.2963, 0.5419, 0.6605]]}}, "values": {"formation_energy_eV_per_atom": -2.427, "energy_above_hull_meV_per_atom": 45, "band_gap_eV": 0.33, "gap_is_direct": false, "least_direct_gap_eV": 0.43, "density_g_per_cm3": 3.46, "volume_Å3_per_atom": 11.83, "magnetic_order": "ferromagnetic", "kind_of_order_is_decided_in_this_method": true, "net_moment_μB_per_formula_unit": 6.0, "dimensions_of_bonding": 3, "is_polar": false, "nearest_neighbours_Å": {"P–O": 1.49, "V–O": 1.8, "Mn–O": 2.03}, "neighbours": {"Mn": "6 O at 2.03 to 2.27 Å [MnO₆ octahedron, uneven bonds, angles 65 to 110°]", "V": "6 O at 1.80 to 2.08 Å", "P1 and P2": "4 O at 1.49 to 1.58 Å", "O1 and O3": "1 P at 1.54 to 1.58 Å and 1 V at 1.80 to 1.87 Å (P–O–V 136 to 154°)", "O2 and O4": "1 P at 1.49 Å and 1 Mn at 2.03 to 2.06 Å (P–O–Mn 128 to 148°)", "O5 and O6": "1 P at 1.55 to 1.57 Å, 1 V at 2.00 to 2.08 Å and 1 Mn at 2.18 to 2.27 Å"}, "shortest_distances_of_other_pairs_Å": {"Mn–V": 3.81}, "lowest_mixture_of_other_formulas": [{"formula": "Mn(VO)2(PO4)2", "space_group": "P2_1/c", "share_of_atoms": 0.417, "formation_energy_eV_per_atom": -2.49, "structure_is_by_analogy": true}, {"formula": "Mn2P2O7", "space_group": "C2/m", "share_of_atoms": 0.306, "formation_energy_eV_per_atom": -2.459}, {"formula": "VP2O7", "space_group": "P-1", "share_of_atoms": 0.278, "formation_energy_eV_per_atom": -2.462, "structure_is_from": "Alexandria"}], "energy_above_that_mixture_meV_per_atom": 45}, "notes_on_the_results": {"notes": ["Through its 6 O, Mn shares an edge with 1 P, and corners with 4 V and 4 P. Through its 6 O, V shares an edge with 1 P, and corners with 4 Mn and 4 P. Through its 4 O, P1 shares an edge with 1 Mn, and corners with 1 Mn and 3 V. Through its 4 O, P2 shares an edge with 1 V, and corners with 3 Mn and 1 V.", "Another structure of this formula, one from the Materials Project in space group P1, lies 28 meV per atom below the crystal. That structure has a formation energy of −2.455 eV per atom and 12.2 Å³ per atom, and is listed with 36 atoms in its primitive cell. On its own mesh of k-points, that structure's gap is 0.5 eV in r²SCAN+U (a full calculation may find another magnetic order, and a gap that differs by about 1 eV).", "Occupations of the d shells' natural orbitals, out of 1 for each spin, with U = 1.7 eV on Mn and 1 eV on V: Mn, majority 1.00 × 2, 0.99, 0.98, 0.96 and minority 0.10, 0.07, 0.03 × 2, 0.02; V, majority 0.99, 0.32, 0.30, 0.29, 0.24 and minority 0.27, 0.24, 0.18, 0.16, 0.09.", "The electrons with a U may settle in several states, and this is the lowest that a search found in this cell.", "The band gap is indirect, from a point near k = (0, 0.37, 0.5) to the zone-boundary point k = (0.5, 0, 0). Both edges of the gap belong to the majority spin. The least direct gap within one spin lies at the zone-boundary point k = (0.5, 0, 0). Here k is in the reciprocal axes of the conventional cell."]}, "run_times": {"relaxation_and_ground_state": ["The learned potential PET-OMat, first guess at the structure, which DFT may not use (24 atoms): 12 s on 4 vCPUs (AMD EPYC).", "r²SCAN+U single point, 4 runs (24 atoms, spin-polarised): from 13 s (16 k-points, light settings) to 23 s (36 k-points) on 4 vCPUs (AMD EPYC), summing to 73 s.", "r²SCAN+U single point, 25 runs (spin-polarised): from 9 s (24 atoms, 48 k-points, light settings) to 3.6 min (96 atoms, 48 k-points) on 16 vCPUs (AMD EPYC), summing to 14 min.", "r²SCAN+U search for the lowest filling of the orbitals, 2 runs (24 atoms, 12 k-points, spin-polarised, light settings): 19 to 76 s each on 4 vCPUs (AMD EPYC).", "r²SCAN+U relaxation, 4 runs (spin-polarised): from 29 s (24 atoms, 72 k-points, 8 steps) to 2.7 min (96 atoms, 20 k-points, 7 steps) on 16 vCPUs (AMD EPYC), summing to 4.5 min.", "r²SCAN+U single point with band energies, 2 runs (24 atoms, 192 k-points, spin-polarised): 29 s (bands at 14 k-points) and 45 s (bands at 121 k-points) on 16 vCPUs (AMD EPYC).", "Together these used 5.3 vCPU-hours."]}}